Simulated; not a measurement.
{"formula": "Sc2MnAl3", "space_group": "P6_3/mmc", "property": "plasma frequency and Fermi velocity", "method": {"name": "r²SCAN", "program": "The DFT code and BoltzTraP2 26.3.1", "known_error": "In our tests on 28 metals, its plasma frequencies missed the measured ones by 13% in the median and were mostly too high, most of all in the magnets Fe and FeSn, at 1.7 and 2.6 times the measured."}, "notes": ["BoltzTraP2 interpolated the bands from 549 irreducible k-points. The sums over the Fermi surface are at 300 K, without spin–orbit coupling. The plasma frequency is Drude's, unscreened. All electrons are taken to have one mean free path λ, which isn't calculated. Correlations that make electrons heavier are left out.", "These are the figures of the magnetic order that is given, and can change much with that order.", "The remaining notes are on the crystal's structure and ground state.", "r²SCAN can give a metal moments that are too large, or that the real one lacks, and can choose the wrong order."], "values": {"plasma_frequency_eV": 2.77, "rms_fermi_velocity_1e5_m_per_s": 3.12, "resistivity_times_mean_free_path_1e-16_ohm_m2": 21.8, "lowest_plasma_frequency_eV": 2.41, "highest_plasma_frequency_eV": 3.39, "resistivity_times_mean_free_path_along_best_axis_1e-16_ohm_m2": 14.9, "resistivity_times_mean_free_path_along_worst_axis_1e-16_ohm_m2": 28.4, "spin_polarisation_of_current_percent": 26}, "structure": {"cell": {"a": 5.385, "c": 8.474}, "sites": [["Sc", "4f", "1/3", "2/3", 0.0581], ["Mn", "2a", 0, 0, 0], ["Al", "6h", 0.8311, 0.6622, 0.25]], "relaxed_in": "r²SCAN", "starting_structure": "a calculated one from the Alexandria database"}, "ground_state": {"method": "r²SCAN", "program": "dft", "energy_above_hull_meV_per_atom": 0, "magnetic_order": "ferromagnetic"}, "notes_on_the_results": {"notes": ["The plasma frequency is 2.41 eV in the ab plane and 3.39 along c, with a root mean square of 2.77.", "The resistivity times λ is 28.4 × 10⁻¹⁶ Ω m² in the ab plane and 14.9 along c, with a harmonic mean of 21.8.", "The mean plasma frequency is 2.20 eV for the majority spin and 1.69 eV for the minority spin, which add in squares. In these sums the two spins have 0.26 and 0.27 states per eV and atom, with root-mean-square velocities of 3.51 and 2.68 × 10⁵ m/s. With one relaxation time, the current's spin polarisation is 26%, in favour of the majority spin."]}, "run_times": {"this_property": ["r²SCAN single point with band energies, 7 runs (12 atoms, 864 k-points, spin-polarised): from 14 s (bands at 198 k-points) to 41 s (bands at 549 k-points) on 16 vCPUs, summing to 3.0 min.", "BoltzTraP2, band interpolation and Boltzmann transport, 4 runs (12 atoms, 16 bands): from 4 s (95 irreducible k-points) to 7 s (549 irreducible k-points) on 4 vCPUs (Intel Xeon), summing to 20 s.", "Together these used 49 vCPU-minutes."]}}